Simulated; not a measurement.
{"formula": "BaRhGa", "space_group": "P4/nmm", "property": "orbital make-up of the electronic states", "method": {"name": "r²SCAN+rVV10, with Löwdin's projections of the states", "program": "our DFT code", "known_error": "In our tests on 61 crystals, our DFT code and VASP agreed within 0.05 eV on a centre and 1 point on a share nine times in ten, but another choice of orbitals often changes a share by 10 to 60% of itself, and typically moves a centre by 0.1 eV, or by 0.3 for an early metal's d and 0.7 for a metal's p."}, "notes": ["Our DFT code projects the states on free atoms' orbitals, made orthogonal by Löwdin's method, and our own script averages over energy, so counts and shares are approximate.", "A shell's centre is the mean energy of the middle 80% of its filled states, over all its element's atoms, and its marks are the means around their 10% and 90% points. Its count includes its share of the bonds, so a formally empty shell has one too.", "Energies are from the Fermi level, and states are counted down to −12 eV, or −17 for Ba 5p, Ga 4s and Ga 4p. A shell may have gaps between its marks, so its centre is a mean and needn't be a level. Weight in a distant band can pull a mark far out, and the centre too.", "Densities of states are of both spins, and are converged to about 5%, except beside narrow peaks and in dips. Those at the Fermi level are averaged over about 0.1 eV, so beside a steep edge they take in its tail.", "The rest of the states lies in shells that aren't named, such as most elements' outer s, or in no orbital, as between the atoms. Most metals' empty p shells aren't projected on, so their neighbours' counts and shares take in part of that weight.", "The empty d shell of Ba is projected on for the shares, and not for the counts.", "The d shell of Ba is wide enough to take in part of the neighbours' states, so its weight at the Fermi level can be too high.", "These states are calculated without spin–orbit coupling, which would split Ba 5p."], "caution": "The crystal's structure or ground state is in some doubt; see the notes after the results.", "structure": {"origin_choice": 2, "cell": {"a": 4.444, "c": 8.001}, "sites": [["Ba", "2c", 0.25, 0.25, 0.3025], ["Rh", "2a", 0.75, 0.25, 0], ["Ga", "2c", 0.25, 0.25, 0.854]], "relaxed_in": "r²SCAN+rVV10", "starting_structure": "a calculated one from the Open Quantum Materials Database"}, "values": {"filled_shells": {"Ba 5p": {"electrons_per_atom": 5.9, "centre_eV": -13.91, "lower_mark_eV": -14.2, "upper_mark_eV": -13.5}, "Rh 4d": {"electrons_per_atom": 8.5, "centre_eV": -2.36, "lower_mark_eV": -4.0, "upper_mark_eV": -1.2}, "Ga 4s": {"electrons_per_atom": 1.4, "centre_eV": -6.27, "lower_mark_eV": -7.4, "upper_mark_eV": -1.7}, "Ga 4p": {"electrons_per_atom": 2.5, "centre_eV": -2.19, "lower_mark_eV": -5.8, "upper_mark_eV": -0.4}}, "states_at_the_fermi_level_per_eV_per_atom": 0.18, "mean_states_per_eV_per_atom_in_ranges_from_the_fermi_level": {"−1.5 to 0 eV": 0.66, "−0.3 to 0 eV": 0.36, "0 to 0.3 eV": 0.23, "0 to 1.5 eV": 0.73}, "shares_at_the_fermi_level_percent": {"Ba 5d": 41, "Ga 4p": 25, "Rh 4d": 20, "Ga 4s": 1, "the rest": 13}, "states_at_the_fermi_level_per_eV_per_atom_of_its_element": {"Ba 5d": 0.22, "Rh 4d": 0.11, "Ga 4s": 0.007, "Ga 4p": 0.13}}, "ground_state": {"method": "r²SCAN+rVV10", "program": "our DFT code", "energy_above_hull_meV_per_atom": 0, "magnetic_order": "none"}, "notes_on_the_results": {"notes": ["Within 1.5 eV of the Fermi level the density of states, per eV and atom and averaged over about 0.1 eV, is highest (1.18) at −1.45 eV. Within 1.5 eV of the Fermi level it is lowest (0.14) at +0.05 eV.", "The remaining notes are on the crystal's structure and ground state.", "The ground state's bands, in r²SCAN+rVV10, touch or overlap only slightly, and that functional can close a real gap."]}, "run_times": {"this_property": ["Our DFT code, r²SCAN+rVV10 single point with density of states, 2 runs (6 atoms, 320 k-points, 1,800-point k-mesh for the density of states): 13 to 16 s each on 16 vCPUs (AMD EPYC).", "Of these, the runs added for the analysis of the shells (methods run: r²SCAN+rVV10) used 3.5 vCPU-minutes.", "Of these, the runs added for the analysis of the Fermi level (methods run: r²SCAN+rVV10) used 4.3 vCPU-minutes.", "A calculation may also rest on runs that weren't added for it."]}}